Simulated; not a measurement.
{"formula": "H2TeCl6", "space_group": "C2/c", "property": "spin–orbit splittings at the band edges", "method": {"name": "r²SCAN with spin–orbit coupling", "program": "dft", "known_error": "In our tests on 11 semiconductors with no atom heavier than tellurium, r²SCAN's split-off energies were typically 5% under the measured ones (in Carrier and Wei, arXiv:cond-mat/0403409), while its gaps are usually too narrow, and its spin splittings have had only one test against measurement (Sakano et al., arXiv:1205.3005)."}, "notes": ["The bands, and so the gap, were made self-consistent with spin–orbit coupling, with no atom moved.", "The crystal has an inversion, which with time reversal keeps every level twofold, so no band's spins are split.", "Coordinates of k are in the reciprocal axes of the conventional cell.", "The remaining notes are on the crystal's structure and ground state.", "The gap of a halide in r²SCAN+rVV10 is typically 25 to 35% too narrow, by our tests.", "With spin–orbit coupling a gap in r²SCAN+rVV10 is usually too narrow, so it needn't be nearer the real one than the gap without."], "structure": {"cell": {"a": 12.496, "b": 11.356, "c": 6.318, "beta": 101.66}, "sites": [["H", "8f", 0.1257, 0.0197, 0.3056], ["Te", "4e", 0, 0.6082, 0.25], ["Cl", "8f", 0.115, 0.2521, 0.639], ["Cl", "8f", 0.1246, 0.4094, 0.1222], ["Cl", "8f", 0.1305, 0.0844, 0.1391]], "relaxed_in": "r²SCAN+rVV10", "starting_structure": "a calculated one from the Alexandria database"}, "values": {"r²SCAN_gap_without_the_coupling_eV": 3.23, "r²SCAN_gap_with_the_coupling_eV": 2.97, "valence_top_at": "zone-boundary point k = (1, 0, 0)", "conduction_bottom_at": "zone-boundary point k = (1, 0, 0)", "valence_spin_splitting_meV": 0, "valence_spin_splitting_coefficient_α_eV_Å": 0, "conduction_spin_splitting_meV": 0, "conduction_spin_splitting_coefficient_α_eV_Å": 0}, "ground_state": {"method": "r²SCAN+rVV10", "program": "dft", "energy_above_hull_meV_per_atom": 21, "magnetic_order": "none"}, "notes_on_the_results": {"notes": ["Without the coupling, neither edge is a threefold level that lies clear of the other bands, so no split-off energy is given."]}, "run_times": {"this_property": ["r²SCAN single point (18 atoms, 24 k-points): 6 s on 4 vCPUs (AMD EPYC).", "r²SCAN single point (18 atoms, 90 k-points): 6 s on 16 vCPUs (AMD EPYC).", "r²SCAN single point with band energies (18 atoms, 24 k-points, bands at 82 k-points): 14 s on 16 vCPUs (Intel Xeon).", "r²SCAN single point with band energies, 2 runs (18 atoms, 24 k-points): 7 s (bands at 10 k-points) and 10 s (bands at 17 k-points) on 4 vCPUs (AMD EPYC).", "r²SCAN+SOC single point with band energies (18 atoms, 24 k-points, with a search for the band edges over many further k-points): 10 s on 16 vCPUs (AMD EPYC).", "Together these used 9.5 vCPU-minutes."]}}